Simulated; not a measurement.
{"formula": "BaPd2Sb2", "space_group": "P4/nmm", "property": "orbital make-up of the electronic states", "method": {"name": "r²SCAN, with Löwdin's projections of the states", "program": "our DFT code", "known_error": "In our tests on 61 crystals, our DFT code and VASP agreed within 0.05 eV on a centre and 1 point on a share nine times in ten, but another choice of orbitals often changes a share by 10 to 60% of itself, and typically moves a centre by 0.1 eV, or by 0.3 for an early metal's d and 0.7 for a metal's p."}, "notes": ["Our DFT code projects the states on free atoms' orbitals, made orthogonal by Löwdin's method, and our own script averages over energy, so counts and shares are approximate.", "A shell's centre is the mean energy of the middle 80% of its filled states, over all its element's atoms, and its marks are the means around their 10% and 90% points. Its count includes its share of the bonds, so a formally empty shell has one too.", "Energies are from the Fermi level, and states are counted down to −12 eV, or −17 for Ba 5p, Sb 5s and Sb 5p. A shell may have gaps between its marks, so its centre is a mean and needn't be a level. Weight in a distant band can pull a mark far out, and the centre too.", "Densities of states are of both spins, and are converged to about 5%, except beside narrow peaks and in dips. Those at the Fermi level are averaged over about 0.1 eV, so beside a steep edge they take in its tail.", "The rest of the states lies in shells that aren't named, such as most elements' outer s, or in no orbital, as between the atoms. Most metals' empty p shells aren't projected on, so their neighbours' counts and shares take in part of that weight.", "The empty d shell of Ba is projected on for the shares, and not for the counts.", "The d shell of Ba is wide enough to take in part of the neighbours' states, so its weight at the Fermi level can be too high.", "These states are calculated without spin–orbit coupling, which would split Ba 5p and Sb 5p."], "values": {"filled_shells": {"Ba 5p": {"electrons_per_atom": 6.0, "centre_eV": -13.46, "lower_mark_eV": -13.6, "upper_mark_eV": -12.7}, "Pd 4d": {"electrons_per_atom": 9.4, "centre_eV": -3.11, "lower_mark_eV": -4.5, "upper_mark_eV": -1.6}, "Sb 5s": {"electrons_per_atom": 1.7, "centre_eV": -9.46, "lower_mark_eV": -10.8, "upper_mark_eV": -3.9}, "Sb 5p": {"electrons_per_atom": 3.7, "centre_eV": -3.03, "lower_mark_eV": -5.4, "upper_mark_eV": -0.5}}, "states_at_the_fermi_level_per_eV_per_atom": 0.51, "mean_states_per_eV_per_atom_in_ranges_from_the_fermi_level": {"−1.5 to 0 eV": 0.6, "−0.3 to 0 eV": 0.57, "0 to 0.3 eV": 0.47, "0 to 1.5 eV": 0.36}, "shares_at_the_fermi_level_percent": {"Sb 5p": 45, "Pd 4d": 27, "Ba 5d": 18, "Sb 5s": 4, "the rest": 6}, "states_at_the_fermi_level_per_eV_per_atom_of_its_element": {"Ba 5d": 0.46, "Pd 4d": 0.34, "Sb 5s": 0.05, "Sb 5p": 0.57}}, "structure": {"origin_choice": 2, "cell": {"a": 4.771, "c": 10.791}, "sites": [["Ba", "2c", 0.25, 0.25, 0.2442], ["Pd", "2a", 0.75, 0.25, 0], ["Pd", "2c", 0.25, 0.25, 0.6231], ["Sb", "2b", 0.75, 0.25, 0.5], ["Sb", "2c", 0.25, 0.25, 0.8773]], "relaxed_in": "r²SCAN", "starting_structure": "a calculated one from the Materials Project"}, "ground_state": {"method": "r²SCAN", "program": "our DFT code", "energy_above_hull_meV_per_atom": 0, "magnetic_order": "none"}, "notes_on_the_results": {"notes": ["Within 1.5 eV of the Fermi level the density of states, per eV and atom and averaged over about 0.1 eV, is highest (0.77) at −1.15 eV. Within 1.5 eV of the Fermi level it is lowest (0.20) at the upper end of that range."]}, "run_times": {"this_property": ["Our DFT code, r²SCAN single point with density of states, 2 runs (10 atoms, 256 k-points, 1,176-point k-mesh for the density of states): 19 to 20 s each on 16 vCPUs (AMD EPYC).", "Of these, the runs added for the analysis of the shells (methods run: r²SCAN) used 5.3 vCPU-minutes.", "Of these, the runs added for the analysis of the Fermi level (methods run: r²SCAN) used 5.1 vCPU-minutes.", "A calculation may also rest on runs that weren't added for it."]}}